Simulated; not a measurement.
{"material": "amorphous SiO₂/largely crystalline HfO₂ with an oxide layer of 75% Mo and 25% P", "family": "dipole layers between amorphous silica and largely crystalline hafnia", "design": {"dopant": "Mo", "codopant": "P", "share": 25}, "added_cations_1e14_per_cm2": {"Mo": 5.44, "P": 1.81}, "method": "Learned potentials made this structure. NEP89 quenched the two films, and PET-MAD relaxed them, and then, with every mass set to 25 u, melted the middle of the stack at 5000 K, held it at 3200 K for 4.5 ps, cooled it to 1400 K in 9 ps and then to 100 K, and relaxed it. r²SCAN at 500 eV (PAW, Γ point, dipole correction) then relaxed it for up to 12 steps, towards 0.12 eV/Å. Atoms tagged 0 stayed where the potentials put them, and those tagged 2 moved as one body. The undoped stacks' and crystalline oxides' values were calculated beforehand in the DFT code, with the same PAW files. A threshold shift is the vacuum step of a blank, which is the same stack with a layer of HfO₂, less this stack's. In trials with P alone, no chain of bonds joined the silica to the hafnia in 3 of 16 cells. The shift of such a cell is that of two separate faces with the oxide between them, and not of a bonded gate stack.", "check_against_measurements": "This method missed its check: for six elements, differences between mean shifts were 0.32 V off, where 0.25 was allowed and predicting no change gives 0.44. That supports a large change's direction, and not its size. The other quantities are unchecked. No measured shift was compared for Mo. No measured shift was compared for P.", "limits": "There is no silicon channel, gate metal or fixed charge, and the layer was put at the interface by hand. The potentials have no explicit long-range electrostatics. PET-MAD's energies favour large dipoles more than r²SCAN's do, so it probably exaggerates differences between layers. The slab's free faces can set its gap. The melt's height is fixed by an assumed volume for each oxide, which the added thickness mostly repeats.", "note": "This is one small glass. Its step scatters from glass to glass by 0.6 to 1.2 V, depending on the layer, so only the mean of many is a prediction. A state's shares are as the DFT code divides it among the atoms, and another division would give other shares.", "zero_of_the_shifts": "The blank only adds HfO₂ to HfO₂, which should shift nothing, yet its vacuum step lies 0.26 ± 0.05 V from that of the stack with no layer, for an unknown cause. So the zero of these shifts is unsure by about that much, and those from the blank were mostly more negative than the measured ones. This layer's mean shift is negative from the blank and positive from the stack with no layer, so the calculation doesn't show which way it moves a threshold.", "r2SCAN": {"vacuum_step_hafnia_less_silica_eV": -0.906, "slab_gap_eV": 1.236, "highest_filled_state_shares": {"Si": 0.0, "O": 0.94, "Hf": 0.05, "Mo": 0.0, "P": 0.0}, "lowest_empty_state_shares": {"Si": 0.01, "O": 0.37, "Hf": 0.01, "Mo": 0.61, "P": 0.0}, "threshold_shift_V": -0.927, "largest_force_left_eV_per_angstrom": 0.069, "dopants": {"Mo": {"effective_coordination_number": 3.9, "oxygen_bond_angstrom": 1.779, "share_of_its_oxygens_on_Si": 0.17, "share_of_its_oxygens_on_Hf": 0.48}, "P": {"effective_coordination_number": 3.97, "oxygen_bond_angstrom": 1.539, "share_of_its_oxygens_on_Si": 0.12, "share_of_its_oxygens_on_Hf": 0.75}}, "Si_O_Si_bridges": 46, "oxygens_on_one_Si": 5, "O_O_bonds": 0}, "structure_from_the_learned_potentials": {"cell_angstrom": [10.5, 10.5, 31.0], "elements": "Si O O O O Si O Si O O O O O O O O Si O O O O Si Si O Si Si Si Si O O O O O O O O O Si O O O Si Si O O O Si O Si Si Si Si O O Si O O O O O O O Si Si O O Si Si O Si O O Hf O O O Hf O O Hf O Hf Hf Hf O O O Hf Hf Hf O O O O O O O O O O O Hf O Hf Hf O O O Hf Hf O Hf O Hf O O O O O Hf Hf O O O O O Hf O O O O Hf Hf O Hf O O O O O O O Hf Hf O Mo O O Mo O Mo O O O O O O O O O Mo O O O P O O O O O O P O Mo Mo", "tags": "1111100110011010000000000111011101111111110010011001101101101011000000012121111111212112121212121221222211211111112122222122211122122111222212221111111111111111111111111111111", "positions_angstrom": [[1.025, 8.807, 11.047], [6.401, 4.574, 11.784], [8.52, 2.836, 16.603], [2.4, 7.96, 11.326], [4.091, 0.149, 10.545], [8.188, 0.898, 6.972], [1.486, 5.811, 5.323], [4.541, 0.726, 11.992], [8.005, 10.135, 13.03], [5.612, 6.841, 7.319], [10.018, 4.666, 8.582], [8.237, 3.412, 10.119], [9.916, 3.593, 14.06], [2.063, 1.444, 7.943], [8.696, 9.368, 10.552], [3.98, 1.221, 5.994], [5.26, 0.381, 6.565], [0.76, 6.857, 7.638], [5.217, 0.581, 8.165], [10.128, 4.132, 6.076], [8.543, 2.496, 7.298], [6.962, 6.324, 8.118], [1.515, 7.2, 6.232], [6.756, 0.891, 6.16], [4.861, 9.972, 9.274], [2.614, 6.334, 11.083], [9.565, 2.576, 10.651], [7.556, 1.118, 12.582], [9.312, 0.175, 5.997], [3.693, 2.022, 12.459], [8.554, 5.847, 10.868], [4.238, 6.122, 11.278], [3.102, 7.544, 6.446], [6.115, 1.088, 11.862], [1.984, 5.334, 12.153], [0.147, 9.52, 12.262], [6.233, 9.37, 9.879], [0.747, 4.374, 12.688], [1.38, 10.074, 10.069], [10.386, 1.71, 9.517], [6.513, 5.413, 9.376], [5.162, 5.423, 12.421], [1.259, 4.335, 6.036], [4.125, 8.691, 8.58], [1.944, 5.82, 9.691], [7.865, 5.227, 7.252], [2.407, 1.551, 6.312], [8.739, 7.744, 12.63], [9.572, 6.641, 11.801], [0.943, 5.465, 8.459], [9.067, 4.085, 7.331], [7.72, 9.176, 9.286], [7.318, 2.096, 13.864], [0.387, 9.993, 7.862], [9.024, 9.251, 12.146], [0.653, 6.918, 17.421], [1.448, 0.438, 5.616], [8.821, 1.587, 11.7], [4.307, 4.42, 13.34], [7.754, 7.709, 8.551], [0.146, 3.484, 11.439], [8.077, 10.421, 8.317], [7.429, 4.766, 10.541], [3.35, 3.153, 13.574], [0.643, 8.482, 5.679], [5.111, 9.277, 6.24], [0.287, 9.986, 6.239], [4.492, 8.036, 7.124], [2.027, 2.975, 5.579], [0.948, 0.635, 8.863], [1.867, 4.512, 7.539], [1.769, 3.43, 13.603], [8.352, 9.642, 24.139], [0.598, 6.39, 21.704], [4.471, 9.635, 25.625], [6.096, 3.4, 21.236], [1.359, 0.499, 20.979], [7.14, 1.003, 20.483], [6.405, 5.412, 18.958], [1.94, 8.765, 17.973], [7.538, 4.652, 15.14], [5.33, 1.316, 21.644], [0.517, 0.88, 25.236], [2.433, 5.665, 18.242], [7.237, 0.893, 23.856], [9.902, 1.163, 19.926], [1.076, 2.609, 21.432], [5.768, 0.888, 25.249], [0.219, 4.363, 21.751], [3.109, 6.126, 24.145], [2.743, 9.796, 21.999], [1.662, 9.628, 25.663], [3.806, 5.247, 19.581], [4.471, 6.129, 25.626], [5.042, 9.176, 18.441], [1.664, 6.125, 25.664], [0.59, 5.093, 18.987], [6.916, 6.141, 25.677], [1.666, 2.626, 25.662], [3.063, 6.004, 22.112], [4.521, 4.385, 23.661], [0.519, 7.878, 25.24], [4.517, 0.883, 23.664], [0.518, 4.378, 25.239], [7.232, 4.433, 17.381], [2.036, 0.304, 14.585], [4.474, 2.637, 25.618], [3.609, 1.995, 17.446], [7.274, 4.999, 20.716], [9.532, 7.811, 21.384], [5.781, 5.924, 21.739], [2.33, 7.817, 21.421], [9.189, 4.212, 20.562], [4.324, 4.522, 21.513], [9.764, 0.892, 23.652], [4.532, 1.078, 19.804], [9.768, 7.886, 23.656], [4.521, 7.877, 23.667], [9.721, 9.641, 25.61], [5.768, 4.388, 25.251], [8.354, 6.141, 24.145], [6.823, 7.706, 20.001], [7.239, 7.889, 23.859], [6.917, 2.639, 25.671], [6.914, 9.639, 25.668], [8.583, 2.469, 22.076], [5.164, 7.15, 19.044], [8.331, 6.239, 22.031], [1.99, 0.878, 23.848], [9.723, 6.136, 25.618], [7.677, 3.183, 18.983], [8.352, 2.642, 24.14], [3.107, 9.629, 24.146], [8.148, 9.115, 22.006], [6.197, 8.111, 21.83], [0.49, 9.656, 16.803], [9.766, 4.39, 23.655], [1.995, 7.876, 23.855], [7.239, 4.394, 23.86], [1.991, 4.377, 23.85], [3.02, 4.336, 16.808], [9.725, 2.638, 25.612], [5.77, 7.885, 25.254], [3.107, 2.629, 24.141], [0.052, 7.473, 10.765], [0.592, 0.653, 15.773], [2.658, 8.153, 14.558], [4.288, 7.837, 20.677], [3.476, 9.58, 14.808], [2.085, 10.329, 19.228], [8.455, 3.16, 14.877], [5.786, 6.531, 13.475], [4.264, 10.13, 13.192], [0.943, 1.977, 16.746], [3.783, 2.633, 15.084], [9.54, 7.111, 19.418], [5.242, 8.776, 15.243], [0.46, 9.219, 21.24], [5.551, 9.914, 21.899], [6.05, 0.898, 17.441], [4.625, 0.378, 18.149], [9.616, 1.032, 14.952], [7.841, 7.826, 15.155], [3.435, 7.277, 17.617], [10.131, 6.176, 18.363], [1.872, 7.507, 19.544], [6.074, 6.377, 16.653], [3.322, 9.93, 16.683], [8.998, 5.522, 17.58], [10.222, 5.657, 12.885], [5.432, 3.594, 16.741], [3.984, 3.167, 16.548], [3.703, 2.614, 21.996], [6.267, 7.284, 15.127], [8.475, 2.121, 20.321]]}, "structure_after_r2SCAN": {"cell_angstrom": [10.5, 10.5, 31.0], "elements": "Si O O O O Si O Si O O O O O O O O Si O O O O Si Si O Si Si Si Si O O O O O O O O O Si O O O Si Si O O O Si O Si Si Si Si O O Si O O O O O O O Si Si O O Si Si O Si O O Hf O O O Hf O O Hf O Hf Hf Hf O O O Hf Hf Hf O O O O O O O O O O O Hf O Hf Hf O O O Hf Hf O Hf O Hf O O O O O Hf Hf O O O O O Hf O O O O Hf Hf O Hf O O O O O O O Hf Hf O Mo O O Mo O Mo O O O O O O O O O Mo O O O P O O O O O O P O Mo Mo", "tags": "1111100110011010000000000111011101111111110010011001101101101011000000012121111111212112121212121221222211211111112122222122211122122111222212221111111111111111111111111111111", "positions_angstrom": [[1.007, 8.791, 11.034], [6.389, 4.543, 11.758], [8.599, 2.763, 16.509], [2.371, 7.934, 11.327], [4.078, 0.157, 10.513], [8.188, 0.898, 6.972], [1.486, 5.811, 5.323], [4.585, 0.751, 11.928], [7.984, 10.117, 12.992], [5.612, 6.841, 7.319], [10.018, 4.666, 8.582], [8.228, 3.39, 10.095], [9.973, 3.623, 13.947], [2.063, 1.444, 7.943], [8.701, 9.378, 10.532], [3.98, 1.221, 5.994], [5.26, 0.381, 6.565], [0.76, 6.857, 7.638], [5.217, 0.581, 8.165], [10.128, 4.132, 6.076], [8.543, 2.496, 7.298], [6.962, 6.324, 8.118], [1.515, 7.2, 6.232], [6.756, 0.891, 6.16], [4.861, 9.972, 9.274], [2.592, 6.303, 11.104], [9.574, 2.579, 10.626], [7.574, 1.103, 12.527], [9.312, 0.175, 5.997], [3.728, 2.045, 12.348], [8.552, 5.816, 10.836], [4.22, 6.1, 11.279], [3.102, 7.544, 6.446], [6.155, 1.112, 11.766], [1.98, 5.3, 12.175], [0.133, 9.488, 12.261], [6.23, 9.363, 9.876], [0.716, 4.34, 12.709], [1.367, 10.07, 10.07], [10.387, 1.717, 9.487], [6.505, 5.404, 9.364], [5.159, 5.398, 12.404], [1.259, 4.335, 6.036], [4.125, 8.691, 8.58], [1.925, 5.799, 9.704], [7.865, 5.227, 7.252], [2.407, 1.551, 6.312], [8.699, 7.723, 12.578], [9.56, 6.63, 11.762], [0.943, 5.465, 8.459], [9.067, 4.085, 7.331], [7.717, 9.176, 9.28], [7.345, 2.063, 13.818], [0.387, 9.993, 7.862], [9.011, 9.23, 12.124], [0.589, 6.898, 17.19], [1.448, 0.438, 5.616], [8.856, 1.571, 11.675], [4.314, 4.408, 13.343], [7.754, 7.709, 8.551], [0.147, 3.499, 11.397], [8.077, 10.421, 8.317], [7.42, 4.742, 10.521], [3.372, 3.119, 13.508], [0.643, 8.482, 5.679], [5.111, 9.277, 6.24], [0.287, 9.986, 6.239], [4.492, 8.036, 7.124], [2.027, 2.975, 5.579], [0.948, 0.635, 8.863], [1.867, 4.512, 7.539], [1.791, 3.369, 13.566], [8.271, 9.44, 23.936], [0.536, 6.241, 21.513], [4.39, 9.433, 25.422], [6.012, 3.161, 21.044], [1.328, 0.313, 20.827], [7.091, 0.756, 20.174], [6.486, 5.288, 18.851], [1.89, 8.62, 17.787], [7.556, 4.548, 15.042], [5.281, 1.12, 21.474], [0.436, 0.679, 25.032], [2.412, 5.541, 18.039], [7.156, 0.691, 23.652], [9.873, 0.926, 19.779], [1.029, 2.399, 21.3], [5.688, 0.686, 25.046], [0.275, 4.198, 21.626], [3.028, 5.924, 23.941], [2.706, 9.595, 21.808], [1.581, 9.426, 25.46], [3.78, 5.065, 19.348], [4.39, 5.928, 25.423], [5.018, 9.017, 18.25], [1.583, 5.924, 25.46], [0.535, 4.978, 18.655], [6.836, 5.94, 25.474], [1.585, 2.425, 25.459], [2.971, 5.766, 21.891], [4.44, 4.184, 23.458], [0.438, 7.677, 25.037], [4.436, 0.681, 23.46], [0.437, 4.177, 25.036], [7.247, 4.329, 17.266], [2.103, 0.273, 14.398], [4.393, 2.436, 25.415], [3.65, 1.887, 17.328], [7.282, 4.69, 20.602], [9.473, 7.643, 21.181], [5.725, 5.717, 21.459], [2.277, 7.626, 21.217], [9.25, 4.013, 20.47], [4.269, 4.325, 21.289], [9.683, 0.691, 23.449], [4.472, 0.867, 19.649], [9.688, 7.685, 23.453], [4.44, 7.676, 23.464], [9.64, 9.44, 25.407], [5.687, 4.186, 25.048], [8.274, 5.94, 23.941], [6.766, 7.684, 19.787], [7.158, 7.688, 23.656], [6.836, 2.438, 25.468], [6.833, 9.438, 25.465], [8.384, 2.251, 21.865], [5.169, 6.997, 18.876], [8.233, 6.082, 21.828], [1.91, 0.676, 23.644], [9.642, 5.935, 25.414], [7.689, 3.075, 18.866], [8.272, 2.441, 23.937], [3.026, 9.427, 23.943], [8.104, 8.942, 21.83], [6.153, 7.927, 21.633], [0.508, 9.63, 16.572], [9.685, 4.188, 23.452], [1.914, 7.675, 23.651], [7.158, 4.193, 23.657], [1.91, 4.176, 23.646], [3.045, 4.21, 16.614], [9.644, 2.436, 25.409], [5.689, 7.684, 25.05], [3.026, 2.428, 23.938], [0.024, 7.475, 10.718], [0.654, 0.628, 15.581], [2.721, 8.11, 14.362], [4.234, 7.642, 20.488], [3.513, 9.542, 14.677], [2.024, 10.145, 19.06], [8.535, 3.097, 14.791], [5.804, 6.508, 13.437], [4.357, 10.145, 13.119], [1.003, 1.922, 16.591], [3.862, 2.493, 14.959], [9.505, 6.985, 19.202], [5.29, 8.778, 15.177], [0.414, 9.028, 21.062], [5.516, 9.725, 21.747], [6.078, 0.75, 17.309], [4.638, 0.227, 17.985], [9.681, 1.062, 14.761], [7.874, 7.736, 15.125], [3.386, 7.158, 17.414], [10.093, 6.104, 18.109], [1.827, 7.326, 19.335], [6.032, 6.306, 16.558], [3.325, 9.84, 16.533], [8.957, 5.481, 17.306], [10.236, 5.683, 12.849], [5.462, 3.492, 16.63], [4.021, 3.047, 16.422], [3.641, 2.408, 21.795], [6.278, 7.263, 15.078], [8.429, 1.866, 20.131]]}, "run_times": ["melt and quench of 2 cells with the learned potential PET-MAD, 64 runs (175 atoms): 2,249 to 5,786 s each on 4 vCPUs (AMD EPYC, Intel Xeon).", "r²SCAN relaxation, 127 runs (175 atoms): 171 to 1,363 s each on 16 vCPUs (AMD EPYC, Intel Xeon).", "HSE06 single point, 3 runs (175 atoms): 626 to 751 s each on 16 vCPUs (AMD EPYC).", "r²SCAN relaxation (175 atoms): 1,046 s on 16 vCPUs (Intel Xeon)."]}